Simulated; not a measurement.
{"formula": "YFe2GaC", "space_group": "Cmcm", "property": "magnetic ground state among collinear orders", "method": {"name": "r²SCAN", "program": "dft", "known_error": "On metals of V to Ni other than oxides and halides in our tests, it told rightly whether a magnet has a net moment or is an antiferromagnet in 82 of 96, made strong magnets' net moments 14% too large on average, and gave moments to 13 of 22 that have no magnetic order. Its competing phases and elements may have used any of our builds. Put on one zero, their energies agreed within 0.13 meV per atom in nine of ten, but about one magnetic run in fifty ended in another state."}, "notes": ["The moments are spins alone, and a site's is that within a sphere whose radius is about 0.4 of its atom's shortest bond.", "r²SCAN puts the magnetic metals Cr, Fe and Co too low in energy beside many of their compounds, so one that has been made can seem unstable, most of all where that element is among its competing phases.", "Plain r²SCAN's moments in the antiferromagnetic metals that we tested were about right where the measured ones are large, but 1 to 2 μB too high where those are about 2 μB or less. Plain r²SCAN also gives moments, small or large, to many metals that have no magnetic order."], "caution": "Some of these results are doubtful; see the notes after them.", "values": {"magnetic_order": "antiferromagnetic", "kind_of_order_is_decided_in_this_method": true, "net_moment_μB_per_formula_unit": 0.0, "site_moments_μB": {"Fe": [2.09, -2.09], "Ga": [0.1, -0.1]}, "list_of_orders": [{"order": "the ground state's order (spins opposed in none of the Fe–Fe pairs at 2.64 Å, none at 2.73 Å, all at 3.72 Å and none at 3.76 Å)", "energy_meV_per_magnetic_atom": -136}, {"order": "spins opposed in all of the Fe–Fe pairs at 2.64 Å, none at 2.73 Å, all at 3.72 Å and none at 3.76 Å", "energy_meV_per_magnetic_atom": -16.6}, {"order": "spins opposed in none of the Fe–Fe pairs at 2.64 Å, half at 2.73 Å, all at 3.72 Å and all at 3.76 Å", "energy_meV_per_magnetic_atom": -2.8}, {"order": "parallel spins", "energy_meV_per_magnetic_atom": 0}]}, "structure": {"cell": {"a": 3.642, "b": 10.804, "c": 7.271}, "sites": [["Y", "4c", 0, 0.4621, 0.25], ["Fe", "8f", 0, 0.1653, 0.054], ["Ga", "4c", 0, 0.7371, 0.25], ["C", "4a", 0, 0, 0]], "relaxed_in": "r²SCAN", "starting_structure": "a calculated one, made by putting other elements into a structure from the Materials Project or the Crystallography Open Database and relaxing it with the learned potential PET-OMat"}, "ground_state": {"method": "r²SCAN", "program": "dft", "energy_above_hull_meV_per_atom": 54}, "notes_on_the_results": {"notes": ["By their coarse meshes of k-points, the list's energies can be several meV off.", "Spins are parallel out to 2.85 Å, and opposed in 1/3 of the Fe–Fe pairs at 3.65 Å and in none at 4.42 Å. The spins form (010) layers 1.8 to 3.6 Å apart, two up and two down.", "This is the lowest state found from 19 collinear starts. The list's distances and energies, per Fe, are from rougher runs with fewer k-points, on the structure relaxed from parallel spins. With the two compared states relaxed and with the full k-points, this state lies 157 meV per Fe below parallel spins. The list leaves out further states, from +12.5 up."]}}